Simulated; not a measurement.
{"formula": "Ca2Rh3GaSi4", "space_group": "P-4m2", "property": "Bader charges", "method": {"name": "r²SCAN, with Bader's analysis of the density", "program": "our DFT code", "known_error": "In our tests on over 100 crystals, our DFT code's and VASP's mean charges of an element differed by 0.01 e in the median, and by about 0.3 e at most, in perchlorates, where our DFT code's match a calculation with all the electrons."}, "notes": ["Sites are numbered by element in the order of the structure's list, and are given only where an element's atoms differ by 0.05 e or more.", "A Bader charge is not an oxidation state: in a salt it's usually smaller, and in an alloy it also counts how the atoms share the space.", "Our own script averages the atoms' charges, and gives any maximum of the density on a bond between two like atoms of a non-metal or metalloid to those atoms.", "Electrons between the atoms, as in an electride, count as an atom's unless the density has a maximum there."], "structure": {"cell": {"a": 4.057, "c": 10.282}, "sites": [["Ca", "2g", 0, 0.5, 0.2537], ["Rh", "1a", 0, 0, 0], ["Rh", "2g", 0, 0.5, 0.6236], ["Ga", "1b", 0.5, 0.5, 0], ["Si", "1c", 0.5, 0.5, 0.5], ["Si", "1d", 0, 0, 0.5], ["Si", "2g", 0, 0.5, 0.8587]], "relaxed_in": "r²SCAN", "starting_structure": "a calculated one from the Alexandria database"}, "values": {"mean_charges_e": {"Ca": 1.4, "Rh": -1.36, "Ga": 0.13, "Si": 0.28}, "charges_of_unlike_sites_e": {"Rh1": -0.94, "Rh2": -1.56, "Si1": 0.72, "Si2": 0.69, "Si3": -0.14}, "mean_basin_volumes_Å3": {"Ca": 12.8, "Rh": 22.0, "Ga": 15.6, "Si": 15.5}}, "ground_state": {"method": "r²SCAN", "program": "our DFT code", "energy_above_hull_meV_per_atom": 108, "magnetic_order": "none"}, "run_times": {"this_property": ["Our DFT code, r²SCAN single point with Bader charges (10 atoms, 576 k-points): 42 s on 4 vCPUs (AMD EPYC)."]}}